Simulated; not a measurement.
{"formula": "GaN", "space_group": "Fm-3m", "property": "surface energy and band edges", "of": {"face": "(3 1 1)", "termination": "half a plane of N, with Ga at 0.64 Å beneath it as cut"}, "method": {"name": "r²SCAN on a slab, with HSE06 for the band edges that are marked so", "program": "dft", "known_error": "In our tests on ten faces, ionisation energies were on average 0.4 eV off in HSE06 and 0.8 in r²SCAN, and up to 1.1 and 1.7 too low (MgO), and seven faces' affinities 0.3 and 0.4 eV off on average, and up to 0.9 and 1.2; the surface energy is untested."}, "notes": ["The cut leaves half of one plane on each side, and a face that ends in a whole plane can have very different values.", "The cut breaks 33.9 Ga–N (2.11 Å) bonds per nm², for the two new faces together.", "The slab is bare and stoichiometric. A learned potential (PET-OMat) chose its cut and starting positions, from which r²SCAN relaxed it, with its middle held. A reconstruction may have been missed.", "The remaining notes are on the crystal's structure and ground state.", "A real form can lie above another if it is made at high pressure or temperature. DFT can also misrank two forms, as r²SCAN puts rutile above anatase, and hcp Co above bcc.", "The gap in r²SCAN is typically 20 to 30% too narrow, by our tests."], "caution": "Some of these results are doubtful; see the notes after them.", "values": {"surface_energy_J_per_m2": 1.3, "ionisation_energy_eV": 6.06, "electron_affinity_eV": 4.9, "ionisation_energy_hse06_eV": 6.47, "electron_affinity_hse06_eV": 4.57, "gap_at_face_eV": 1.16, "tensile_surface_stress_averaged_over_directions_N_per_m": -1.0, "outer_atoms_move_out_from_slab_middle_A": {"N": 0.2}}, "measured": ["Measured on GaN (P63mc): electron affinity 4.1 eV.", "Measured on GaN (P63mc): electron affinity 4.1 eV (n-type).", "Measured on GaN (wurtzite, P63mc): electron affinity 4.1 eV (298 K).", "Measured on GaN (P63mc): ionisation energy 7.5 eV (p-type; sum of electron affinity and band gap)."], "structure": {"cell": {"a": 4.217}, "sites": [["Ga", "4a", 0, 0, 0], ["N", "4b", 0.5, 0.5, 0.5]], "relaxed_in": "r²SCAN", "starting_structure": "a calculated one from the Materials Project", "slab": {"atoms": 64, "thickness_A": 20.3, "surface_cell": {"a": 5.16, "b": 5.96, "gamma": 73.2}}}, "ground_state": {"method": "r²SCAN", "program": "dft", "energy_above_hull_meV_per_atom": 475, "magnetic_order": "none"}, "notes_on_the_results": {"notes": ["The surface stress isn't converged with thickness: a thinner slab gives 0.0 N/m.", "The remaining notes are on the crystal's structure and ground state.", "The crystal lies 475 meV per atom above another structure of this formula, one from the Materials Project in space group P6_3mc."]}, "run_times": {"this_property": ["The learned potential PET-OMat, first guess at the structure, which DFT may not use (2 atoms): 9 s on 4 vCPUs (AMD EPYC).", "The learned potential PET-OMat, screening and relaxations of candidate slabs, 3 runs (at most 128 atoms): from 63 s (1 face) to 2.4 min (7 faces) on 16 vCPUs (AMD EPYC), summing to 5.2 min.", "r²SCAN relaxation in a fixed cell (14 atoms, 36 k-points, cell with vacuum, 5 steps): 10 s on 4 vCPUs (Intel Xeon 6975P-C).", "r²SCAN relaxation in a fixed cell (60 atoms, 12 k-points, cell with vacuum, 7 steps): 5 s on one H100 GPU.", "r²SCAN relaxation in a fixed cell (48 atoms, 12 k-points, cell with vacuum, 6 steps): 15 s on 16 vCPUs (AMD EPYC).", "r²SCAN single point, 4 runs: from 5 s (4 atoms, 304 k-points) to 15 s (4 atoms, 1,050 k-points) on 4 vCPUs, summing to 42 s.", "r²SCAN single point, 2 runs (cell with vacuum): 17 s (48 atoms, 16 k-points) and 69 s (60 atoms, 30 k-points) on 16 vCPUs.", "r²SCAN relaxation in a fixed cell, 3 runs (cell with vacuum): from 9 s (20 atoms, 64 k-points, 2 steps) to 1.9 min (84 atoms, 16 k-points, 8 steps) on 16 vCPUs (AMD EPYC), summing to 2.9 min.", "r²SCAN single point, 2 runs (cell with vacuum): 9 s (14 atoms, 36 k-points) and 17 s (20 atoms, 100 k-points) on 4 vCPUs (AMD EPYC).", "r²SCAN single point, 3 runs (cell with vacuum): from 10 s (48 atoms, 9 k-points) to 1.7 min (84 atoms, 30 k-points) on 16 vCPUs (AMD EPYC), summing to 2.3 min.", "r²SCAN single point with band energies, 3 runs (cell with vacuum): from 11 s (20 atoms, 100 k-points, bands at 38 k-points) to 2.8 min (84 atoms, 30 k-points, bands at 34 k-points) on 16 vCPUs, summing to 4.0 min.", "r²SCAN single point with band energies, 2 runs (2 atoms, bands at 1 k-point): 3 s (7×7×7 k-mesh) and 5 s (9×9×9 k-mesh) on 4 vCPUs (AMD EPYC).", "HSE06 single point with band energies (2 atoms, 9×9×9 k-mesh, bands at 3 k-points): 5 s on 16 vCPUs (AMD EPYC).", "HSE06 single point, 2 runs (cell with vacuum): 12 s (14 atoms, 36 k-points) and 63 s (48 atoms, 9 k-points) on 16 vCPUs (AMD EPYC).", "Together these used 4.7 vCPU-hours and 5 s of an H100.", "These runs were for 3 cuts of its faces together."]}}